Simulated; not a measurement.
{"formula": "La2YNi2B2N3", "space_group": "I4/mmm", "property": "relaxed structure and formation energy", "method": {"name": "r²SCAN", "program": "dft", "known_error": "On compounds other than oxides and halides in our tests, it missed measured formation enthalpies by 0.06 eV per atom and volumes by 1.6% on average. Its competing phases and elements may have used any of our builds. Put on one zero, their energies agreed within 0.13 meV per atom in nine of ten, but about one magnetic run in fifty ended in another state."}, "notes": ["A learned potential took the relaxation's first steps, and DFT finished it. No distortion of lower symmetry was looked for, except any that an order of spins or orbitals brings, so the crystal may be unstable against one.", "The hull is built from a list of measured and predicted phases of these elements, in the same method. Most of those were relaxed by a learned potential and then loosely by DFT, which in a few left the potential's cell as it was.", "In our tests the cohesive energies of 22 transition metals missed by 0.4 eV per atom on average, and a compound carries its elements' errors in proportion.", "The states at the Fermi level are averaged over about 0.1 eV.", "A label such as N1 counts that element's sites, in the structure's order.", "Our list of phases has no other structure of this formula, so none was compared."], "values": {"formation_energy_eV_per_atom": -1.182, "energy_above_hull_meV_per_atom": 47, "cohesive_energy_eV_per_atom": 5.99, "band_gap_eV": 0.0, "states_at_fermi_level_per_eV_per_atom": 0.48, "unenhanced_sommerfeld_coefficient_mJ_per_K2_per_mol_of_atoms": 1.12, "density_g_per_cm3": 6.8, "volume_Å3_per_atom": 13.38, "magnetic_order": "none", "dimensions_of_bonding": 3, "is_polar": false, "nearest_neighbours_Å": {"B–N": 1.45, "Ni–B": 2.16, "Y–N": 2.4, "La–N": 2.52}, "neighbours": {"La": "5 N (1 at 2.52 and 4 at 2.59 Å), 5 B (4 at 2.91 and 1 at 3.60 Å), 4 Ni at 3.07 Å, 4 Y at 3.61 Å and 4 La at 3.66 Å", "Y": "6 N (2 at 2.40 and 4 at 2.59 Å), 8 La at 3.61 Å and 4 Y at 3.66 Å [YN₆ octahedron]", "Ni": "4 B at 2.16 Å, 4 Ni at 2.59 Å and 4 La at 3.07 Å [NiB₄ tetrahedron, angles 106 to 116°]", "B": "1 N at 1.45 Å and 4 Ni at 2.16 Å", "N1": "2 La at 2.52 Å and 4 Y at 2.59 Å", "N2": "1 B at 1.45 Å, 1 Y at 2.40 Å and 4 La at 2.59 Å"}, "lowest_mixture_of_other_formulas": [{"formula": "La3B2N4", "space_group": "Immm", "share_of_atoms": 0.45, "formation_energy_eV_per_atom": -1.514, "structure_is_from": "the Materials Project"}, {"formula": "LaNi3B", "space_group": "Imma", "share_of_atoms": 0.25, "formation_energy_eV_per_atom": -0.433, "structure_is_from": "the Materials Project"}, {"formula": "Y3Ni2B2N3", "space_group": "I4/mmm", "share_of_atoms": 0.25, "formation_energy_eV_per_atom": -1.365, "structure_is_by_analogy": true}, {"formula": "YN", "space_group": "Fm-3m", "share_of_atoms": 0.05, "formation_energy_eV_per_atom": -1.959, "structure_is_from": "the Materials Project"}], "energy_above_that_mixture_meV_per_atom": 47}, "structure": {"cell": {"a": 3.662, "c": 19.947}, "sites": [["La", "4e", 0, 0, 0.3737], ["Y", "2a", 0, 0, 0], ["Ni", "4d", 0, 0.5, 0.25], ["B", "4e", 0, 0, 0.193], ["N", "2b", 0, 0, 0.5], ["N", "4e", 0, 0, 0.1201]], "relaxed_in": "r²SCAN", "before_relaxation": {"source": "a calculated one from the Open Quantum Materials Database", "space_group": "I4/mmm", "cell": {"a": 3.684, "c": 19.728}, "sites": [["La", "4e", 0, 0, 0.3731], ["Y", "2a", 0, 0, 0], ["Ni", "4d", 0, 0.5, 0.25], ["B", "4e", 0, 0, 0.1946], ["N", "2b", 0, 0, 0.5], ["N", "4e", 0, 0, 0.1208]]}}, "notes_on_the_results": {"notes": ["Through its 5 N, La shares edges with 4 La and 4 Y, and corners with 5 La (La–N–La 174 to 180°). Through its 6 N, Y shares edges with 8 La and 4 Y, and corners with 4 Y (Y–N–Y 180°). That count leaves out Ni and B.", "The formation energy is relative to double hcp La, hcp Y (ferromagnetic in r²SCAN, unlike the real metal; the moments lower that metal by about 40 meV per Y atom), ferromagnetic fcc Ni, α-rhombohedral B and N₂ molecules.", "No lower state came from starting with parallel or opposed spins."]}, "run_times": {"relaxation_and_ground_state": ["The learned potential PET-OMat, first guess at the structure, which DFT may not use (10 atoms): 9 s on 4 vCPUs (AMD EPYC).", "r²SCAN single point, 9 runs: from 8 s (10 atoms, 256 k-points, light settings) to 37 s (20 atoms, 128 k-points, spin-polarised, light settings) on 4 vCPUs, summing to 2.6 min.", "r²SCAN single point, 2 runs (20 atoms, spin-polarised, light settings): 14 s (128 k-points) and 18 s (196 k-points) on 16 vCPUs (AMD EPYC).", "r²SCAN relaxation (10 atoms, 288 k-points, 6 steps): 24 s on 4 vCPUs (AMD EPYC).", "r²SCAN relaxation (10 atoms, 675 k-points, 5 steps): 11 s on 16 vCPUs (AMD EPYC).", "r²SCAN single point with band energies (10 atoms, 324 k-points, bands at 157 k-points): 9 s on 16 vCPUs (AMD EPYC).", "Together these used 27 vCPU-minutes."]}}